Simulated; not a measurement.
{"formula": "TiPd5Sb", "space_group": "P4/mmm", "property": "Mössbauer parameters", "of": {"nucleus": "121Sb"}, "method": {"name": "r²SCAN", "program": "dft", "known_error": "In our tests its isomer shifts missed 16 measured ones by 0.5 mm/s on average, and its quadrupole couplings missed 83 measured ones of various elements, three of them Sb's, by 10% in the median."}, "notes": ["The parameters are for atoms at rest. Velocities are for the γ ray of 37.13 keV. The coupling is eQVzz, for the ground level's tabulated quadrupole moment Q of −543 mb (Stone, IAEA, INDC(NDS)-0833, 2021).", "The isomer shift is against InSb, from the density at the nucleus by a straight line that is fitted to the measured shifts of 16 sites. In our tests that line put InSb itself at +0.47 mm/s, and not at zero. How well it ranks similar crystals hasn't been tested.", "Spin–orbit coupling is left out, which can move the gradients at and beside Sb. In our tests it moved some heavy elements' by next to nothing, and Bi's in Bi₂Se₃ by over half."], "values": {"sites": {"Sb": {"isomer_shift_mm_per_s": 1.01, "quadrupole_coupling_mm_per_s": 0.58, "Vzz_1e21_V_per_m2": -1.32, "asymmetry": 0, "Vzz_axis": "along c"}}}, "structure": {"cell": {"a": 3.953, "c": 7.493}, "sites": [["Ti", "1a", 0, 0, 0], ["Pd", "1c", 0.5, 0.5, 0], ["Pd", "4i", 0, 0.5, 0.2538], ["Sb", "1d", 0.5, 0.5, 0.5]], "relaxed_in": "r²SCAN", "starting_structure": "a calculated one from the Alexandria database"}, "ground_state": {"method": "r²SCAN", "program": "dft", "energy_above_hull_meV_per_atom": 31, "magnetic_order": "none"}, "notes_on_the_results": {"notes": ["By Löwdin's projections, Sb's valence shell holds 1.61 s and 3.44 p electrons, of which the p orbital along the axis of Vzz holds 1.13 electrons, and the two across it 1.15 each on average. These counts move charge from anions to cations, so they compare only between sites with like neighbours, and to about 0.03 electron. In our tests an imbalance of under 0.2 electron followed the gradient poorly. In a few test crystals an s electron was worth about −19 mm/s of shift, and a p electron +1."]}, "run_times": {"this_property": ["r²SCAN single point with electric field gradients (7 atoms, 3,388 k-points): 14 s on 16 vCPUs (AMD EPYC).", "r²SCAN single point with electric field gradients (7 atoms, 1,536 k-points): 23 s on 4 vCPUs (AMD EPYC).", "r²SCAN single point (7 atoms, 810 k-points): 18 s on 4 vCPUs (AMD EPYC).", "Together these used 6.5 vCPU-minutes."]}}